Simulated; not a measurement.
{"formula": "AgCu5Cl12", "space_group": "P-1", "property": "magnetic ground state among collinear orders", "method": {"name": "r²SCAN+U+rVV10 (U = 3 eV on Cu)", "program": "dft", "known_error": "It can choose the wrong order, or give one to a crystal that really has none, and on three antiferromagnets of divalent Cu in our tests, r²SCAN with a U made the strongest coupling 1.3 to 1.9 times the measured one. Its competing phases and elements may have used any of our builds. Put on one zero, their energies agreed within 0.13 meV per atom in nine of ten, but about one magnetic run in fifty ended in another state."}, "notes": ["The moments are spins alone, and a site's is that within a sphere whose radius is about 0.4 of its atom's shortest bond.", "A label such as Cu1 counts that element's sites, in the structure's order.", "Where Cu is beyond divalent, the gap and the moments can be false: r²SCAN with a U gave both to LaCuO₃, whose films are paramagnetic metals (Wang et al., arXiv:2504.07369, 2025)."], "caution": "Some of these results are doubtful; see the notes after them.", "structure": {"cell": {"a": 3.695, "b": 9.031, "c": 12.043, "alpha": 96.54, "beta": 74.74, "gamma": 97.07}, "sites": [["Ag", "1a", 0, 0, 0], ["Cu", "1f", 0.5, 0, 0.5], ["Cu", "2i", 0.1718, 0.3338, 0.4987], ["Cu", "2i", 0.2785, 0.6604, 0.0064], ["Cl", "2i", 0.2328, 0.8691, 0.1305], ["Cl", "2i", 0.2396, 0.1133, 0.3816], ["Cl", "2i", 0.2811, 0.451, 0.8812], ["Cl", "2i", 0.0988, 0.5523, 0.6176], ["Cl", "2i", 0.1731, 0.2332, 0.1136], ["Cl", "2i", 0.5504, 0.7783, 0.3857]], "relaxed_in": "r²SCAN+U+rVV10 (U = 3 eV on Cu)", "starting_structure": "a calculated one from the Alexandria database"}, "values": {"magnetic_order": "ferrimagnetic", "kind_of_order_is_decided_in_this_method": true, "net_moment_μB_per_formula_unit": 0.0, "site_moments_μB": {"Ag": 0.38, "Cu1": -0.58, "Cu2": -0.59, "Cu3": 0.59, "Cl1": 0.2, "Cl2": -0.16, "Cl3": 0.17, "Cl4": -0.16, "Cl5": 0.2, "Cl6": -0.16}, "list_of_orders": [{"order": "the ground state's order (spins opposed in none of the Cu3–Cu3 pairs at 3.34 Å, none of the Ag–Cu3 pairs at 3.36 Å, none of the Cu1–Cu2 pairs at 3.39 Å, none of the Cu2–Cu2 pairs at 3.39 Å and all of the Cu2–Cu3 pairs at 5.76 Å)", "energy_meV_per_magnetic_atom": -6.3}, {"order": "spins opposed in none of the Cu3–Cu3 pairs at 3.34 Å, none of the Ag–Cu3 pairs at 3.36 Å, none of the Cu1–Cu2 pairs at 3.39 Å, all of the Cu2–Cu2 pairs at 3.39 Å and none of the Cu2–Cu3 pairs at 5.76 Å", "energy_meV_per_magnetic_atom": -5.4}, {"order": "spins opposed in all of the Cu3–Cu3 pairs at 3.34 Å, none of the Ag–Cu3 pairs at 3.36 Å, none of the Cu1–Cu2 pairs at 3.39 Å, all of the Cu2–Cu2 pairs at 3.39 Å and all of the Cu2–Cu3 pairs at 5.76 Å", "energy_meV_per_magnetic_atom": -5.0}, {"order": "Ag opposed to Cu (spins opposed in none of the Cu3–Cu3 pairs at 3.34 Å, all of the Ag–Cu3 pairs at 3.36 Å, none of the Cu1–Cu2 pairs at 3.39 Å, none of the Cu2–Cu2 pairs at 3.39 Å and none of the Cu2–Cu3 pairs at 5.76 Å)", "energy_meV_per_magnetic_atom": 0}]}, "ground_state": {"method": "r²SCAN+U+rVV10", "program": "dft", "energy_above_hull_meV_per_atom": 19}, "notes_on_the_results": {"notes": ["By their coarse meshes of k-points, the list's energies can be several meV off.", "The crystal's relaxation moved far from the starting structure.", "Spins are parallel out to 3.80 Å, and opposed in all of the Cu2–Cu3 pairs at 5.75 Å and in all of the Ag–Cu1 pairs at 5.82 Å.", "This is the lowest state found from 51 collinear starts. The list's distances and energies, per Ag or Cu atom, are from rougher runs with fewer k-points, on the structure relaxed from parallel spins. With the two compared states relaxed and with the full k-points, this state lies 6.6 meV per Ag or Cu atom below the state that parallel spins led to. Some spins of a parallel start turned over by themselves, so there is no relaxed parallel state to compare with. The list leaves out further states, from −4.8 up.", "The electrons with a U may settle in several states, and this is the lowest that a search found in this cell.", "The crystal has moments on Ag, which has no U, and in our tests on such compounds the gap in r²SCAN+U+rVV10 was typically a third of HSE06's."]}}